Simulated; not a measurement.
{"formula": "Ca3Au8Si3", "space_group": "C2/m", "property": "plasma frequency and Fermi velocity", "method": {"name": "r²SCAN", "program": "The DFT code and BoltzTraP2 26.3.1", "known_error": "In our tests on 28 metals, its plasma frequencies missed the measured ones by 13% in the median and were mostly too high, most of all in the magnets Fe and FeSn, at 1.7 and 2.6 times the measured."}, "notes": ["BoltzTraP2 interpolated the bands from 1566 irreducible k-points. The sums over the Fermi surface are at 300 K, without spin–orbit coupling. The plasma frequency is Drude's, unscreened. All electrons are taken to have one mean free path λ, which isn't calculated. Correlations that make electrons heavier are left out."], "values": {"plasma_frequency_eV": 4.2, "rms_fermi_velocity_1e5_m_per_s": 6.03, "resistivity_times_mean_free_path_1e-16_ohm_m2": 17.7, "lowest_plasma_frequency_eV": 3.38, "highest_plasma_frequency_eV": 4.85, "resistivity_times_mean_free_path_along_best_axis_1e-16_ohm_m2": 13.3, "resistivity_times_mean_free_path_along_worst_axis_1e-16_ohm_m2": 26.1}, "structure": {"cell": {"a": 16.063, "b": 4.515, "c": 8.829, "beta": 121.73}, "sites": [["Ca", "2a", 0, 0, 0], ["Ca", "4i", 0.2881, 0, 0.2669], ["Au", "4i", 0.1229, 0, 0.827], ["Au", "4i", 0.1477, 0, 0.4326], ["Au", "4i", 0.3519, 0, 0.9663], ["Au", "4i", 0.486, 0, 0.6547], ["Si", "2c", 0, 0, 0.5], ["Si", "4i", 0.3348, 0, 0.6793]], "relaxed_in": "r²SCAN", "starting_structure": "a calculated one from the Alexandria database"}, "ground_state": {"method": "r²SCAN", "program": "dft", "energy_above_hull_meV_per_atom": 44, "magnetic_order": "none"}, "notes_on_the_results": {"notes": ["The plasma frequency is 4.85 eV along b, 4.24 at 13° from c and 3.38 at 13° from the normal to the bc plane, with a root mean square of 4.20. On their own k-mesh, these sums have 0.36 states per eV and atom at the Fermi level.", "The resistivity times λ is 13.3 × 10⁻¹⁶ Ω m² along b, 17.8 at 14° from the normal to the ab plane and 26.1 at 14° from a, with a harmonic mean of 17.7."]}, "run_times": {"this_property": ["r²SCAN single point with band energies, 8 runs (14 atoms, 189 k-points): from 20 s (bands at 85 k-points) to 52 s (bands at 320 k-points) on 16 vCPUs (AMD EPYC), summing to 5.0 min.", "BoltzTraP2, band interpolation and Boltzmann transport, 4 runs (14 atoms): from 4 s (6 bands, 85 irreducible k-points) to 13 s (7 bands, 1,566 irreducible k-points) on 4 vCPUs (AMD EPYC), summing to 29 s.", "Together these used 81 vCPU-minutes."]}}